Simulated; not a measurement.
{"formula": "Sc2Cr3Si4", "space_group": "P4_12_12", "property": "orbital make-up of the electronic states", "method": {"name": "r²SCAN, with Löwdin's projections of the states", "program": "our DFT code", "known_error": "In our tests on 61 crystals, our DFT code and VASP agreed within 0.05 eV on a centre and 1 point on a share nine times in ten, but another choice of orbitals often changes a share by 10 to 60% of itself, and typically moves a centre by 0.1 eV, or by 0.3 for an early metal's d and 0.7 for a metal's p."}, "notes": ["Our DFT code projects the states on free atoms' orbitals, made orthogonal by Löwdin's method, and our own script averages over energy, so counts and shares are approximate.", "A shell's centre is the mean energy of the middle 80% of its filled states, over all its element's atoms, and its marks are the means around their 10% and 90% points. Its count includes its share of the bonds, so a formally empty shell has one too.", "Energies are from the Fermi level, and states are counted down to −17 eV. A shell may have gaps between its marks, so its centre is a mean and needn't be a level. Weight in a distant band can pull a mark far out, and the centre too.", "Densities of states are of both spins, and are converged to about 5%, except beside narrow peaks and in dips. Those at the Fermi level are averaged over about 0.1 eV, so beside a steep edge they take in its tail.", "The rest of the states lies in shells that aren't named, such as most elements' outer s, or in no orbital, as between the atoms. Most metals' empty p shells aren't projected on, so their neighbours' counts and shares take in part of that weight.", "The d shell of Sc is wide enough to take in part of the neighbours' states, so its weight in the filled states and at the Fermi level can be too high.", "The remaining notes are on the crystal's structure and ground state.", "r²SCAN can give a metal moments that are too large, or that the real one lacks, and can choose the wrong order."], "values": {"filled_shells": {"Sc 3d": {"electrons_per_atom": 2.0, "centre_eV": -2.43, "lower_mark_eV": -6.7, "upper_mark_eV": -0.5}, "Cr 3d": {"electrons_per_atom": 5.3, "centre_eV": -2.02, "lower_mark_eV": -4.7, "upper_mark_eV": -0.5}, "Si 3p": {"electrons_per_atom": 3.0, "centre_eV": -3.54, "lower_mark_eV": -6.8, "upper_mark_eV": -1.5}}, "states_at_the_fermi_level_per_eV_per_atom": 0.2, "mean_states_per_eV_per_atom_in_ranges_from_the_fermi_level": {"−1.5 to 0 eV": 0.65, "−0.3 to 0 eV": 0.42, "0 to 0.3 eV": 0.49, "0 to 1.5 eV": 0.63}, "shares_at_the_fermi_level_percent": {"Cr 3d": 61, "Sc 3d": 22, "Si 3p": 13, "the rest": 5}, "states_at_the_fermi_level_per_eV_per_atom_of_its_element": {"Sc 3d": 0.19, "Cr 3d": 0.36, "Si 3p": 0.056}}, "structure": {"cell": {"a": 6.527, "c": 12.246}, "sites": [["Sc", "8b", 0.0046, 0.3368, 0.2195], ["Cr", "4a", 0.1651, 0.1651, 0], ["Cr", "8b", 0.0006, 0.1746, 0.6189], ["Si", "8b", 0.0294, 0.2841, 0.8106], ["Si", "8b", 0.123, 0.7981, 0.9304]], "relaxed_in": "r²SCAN", "starting_structure": "a calculated one from the Open Quantum Materials Database"}, "ground_state": {"method": "r²SCAN", "program": "our DFT code", "energy_above_hull_meV_per_atom": 0, "magnetic_order": "antiferromagnetic"}, "notes_on_the_results": {"notes": ["Within 1.5 eV of the Fermi level the density of states, per eV and atom and averaged over about 0.1 eV, is highest (0.89) at −1.25 eV. Within 1.5 eV of the Fermi level it is lowest (0.20) at the Fermi level."]}, "run_times": {"this_property": ["Our DFT code, r²SCAN single point with density of states (36 atoms, 108 k-points, 600-point k-mesh for the density of states, spin-polarised): 13 min on 16 vCPUs (AMD EPYC)."]}}